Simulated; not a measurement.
{"formula": "C4H7NO6P2S2", "space_group": "P-1", "property": "orbital make-up of the electronic states", "method": {"name": "r²SCAN+rVV10, with Löwdin's projections of the states", "program": "our DFT code", "known_error": "In our tests on 61 crystals, our DFT code and VASP agreed within 0.05 eV on a centre and 1 point on a share nine times in ten, but another choice of orbitals often changes a share by 10 to 60% of itself, and typically moves a centre by 0.1 eV, or by 0.3 for an early metal's d and 0.7 for a metal's p."}, "notes": ["Our DFT code projects the states on free atoms' orbitals, made orthogonal by Löwdin's method, and our own script averages over energy, so counts and shares are approximate.", "A shell's centre is the mean energy of the middle 80% of its filled states, over all its element's atoms, and its marks are the means around their 10% and 90% points. Its count includes its share of the bonds, so a formally empty shell has one too.", "Energies are from the valence-band top, and states are counted down to −12 eV. A shell may have gaps between its marks, so its centre is a mean and needn't be a level. Weight in a distant band can pull a mark far out, and the centre too.", "The shares of the highest filled and the lowest empty state are means over any states that are degenerate with them. Those within 0.3 eV can differ, since a flatter band nearby can outweigh that state.", "The rest of the states lies in shells that aren't named, such as most elements' outer s, or in no orbital, as between the atoms.", "The remaining notes are on the crystal's structure and ground state.", "The gap in r²SCAN+rVV10 is typically 20 to 30% too narrow, by our tests."], "caution": "Some of these results are doubtful; see the notes after them.", "structure": {"cell": {"a": 7.29, "b": 7.718, "c": 8.952, "alpha": 68.11, "beta": 85.3, "gamma": 82.59}, "sites": [["C", "2i", 0.1895, 0.0154, 0.3771], ["C", "2i", 0.2431, 0.8588, 0.5038], ["C", "2i", 0.2614, 0.252, 0.8128], ["C", "2i", 0.2633, 0.1497, 0.5481], ["H", "2i", 0.0167, 0.6691, 0.9051], ["H", "2i", 0.1382, 0.0241, 0.2646], ["H", "2i", 0.1408, 0.3063, 0.3252], ["H", "2i", 0.2404, 0.7147, 0.5165], ["H", "2i", 0.2752, 0.0982, 0.8639], ["H", "2i", 0.2654, 0.7834, 0.1605], ["H", "2i", 0.4279, 0.3721, 0.1237], ["P", "2i", 0.0223, 0.3396, 0.8475], ["P", "2i", 0.4463, 0.3215, 0.896], ["O", "2i", 0.0136, 0.5509, 0.7964], ["O", "2i", 0.0208, 0.7546, 0.9666], ["O", "2i", 0.0973, 0.7326, 0.2408], ["O", "2i", 0.3702, 0.297, 0.0694], ["O", "2i", 0.3892, 0.8299, 0.0945], ["O", "2i", 0.4881, 0.518, 0.7956], ["N", "2i", 0.2006, 0.1766, 0.405], ["S", "2i", 0.3109, 0.3357, 0.5955], ["S", "2i", 0.3123, 0.9154, 0.6573]], "relaxed_in": "r²SCAN+rVV10", "starting_structure": "a measured one from the Crystallography Open Database"}, "values": {"filled_shells": {"C 2p": {"electrons_per_atom": 2.8, "centre_eV": -5.22, "lower_mark_eV": -9.5, "upper_mark_eV": -1.4}, "H 1s": {"electrons_per_atom": 0.5, "centre_eV": -7.39, "lower_mark_eV": -10.3, "upper_mark_eV": -4.3}, "P 3p": {"electrons_per_atom": 1.2, "centre_eV": -5.94, "lower_mark_eV": -8.8, "upper_mark_eV": -3.2}, "O 2p": {"electrons_per_atom": 5.0, "centre_eV": -3.6, "lower_mark_eV": -8.0, "upper_mark_eV": -1.5}, "N 2p": {"electrons_per_atom": 3.5, "centre_eV": -6.82, "lower_mark_eV": -10.6, "upper_mark_eV": -2.3}, "S 3p": {"electrons_per_atom": 3.7, "centre_eV": -3.59, "lower_mark_eV": -7.7, "upper_mark_eV": -0.5}}, "shares_within_0.3_eV_of_the_valence_band_top_percent": {"S 3p": 55, "C 2p": 29, "O 2p": 7, "N 2p": 5, "P 3p": 1, "the rest": 3}, "shares_within_0.3_eV_of_the_conduction_band_bottom_percent": {"C 2p": 49, "S 3p": 26, "N 2p": 14, "O 2p": 1, "P 3p": 1, "the rest": 8}, "shares_of_the_highest_filled_state_percent": {"S 3p": 55, "C 2p": 28, "O 2p": 8, "N 2p": 5, "P 3p": 1, "the rest": 2}, "shares_of_the_lowest_empty_state_percent": {"C 2p": 51, "S 3p": 25, "N 2p": 14, "O 2p": 1, "H 1s": 1, "the rest": 8}}, "ground_state": {"method": "r²SCAN+rVV10", "program": "our DFT code", "energy_above_hull_meV_per_atom": 165, "magnetic_order": "none"}, "notes_on_the_results": {"notes": ["What a shell has below the lowest energy that is counted, as in the 2s bands of N, O and F, is left out, so its count can be short. That limit may run through a band here, so the marks and centres of H 1s and N 2p may depend on it."]}, "run_times": {"this_property": ["Our DFT code, r²SCAN+rVV10 single point with density of states (44 atoms, 48 k-points, 448-point k-mesh for the density of states): 2.3 min on 16 vCPUs (Intel Xeon)."]}}